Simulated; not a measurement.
{"formula": "MoO2(TeO3)", "space_group": "Cc", "property": "refractive index and optical absorption", "method": {"name": "r²SCAN by independent particles, moved to HSE06's gap, without excitons, local fields, phonons or spin–orbit coupling", "program": "dft", "known_error": "In our tests on 54 crystals with direct gaps over 1.2 eV, it missed the refractive index measured below the gap by 3% on average, while Abbe numbers were about a quarter too high, and absorption near the edge was often only half the measured."}, "notes": ["If p, d or f levels of Te form a band edge, spin–orbit coupling mixes them, which can brighten a weak or forbidden transition, though not one that parity forbids, and can shrink the spread between polarisations.", "The onsets share the error of HSE06's gap. In our tests on 25 oxides of early transition metals to which it gave 2 to 4 eV, HSE06 missed the measured gap, mostly an edge of absorption, by 0.4 eV on average, and was usually too wide.", "The remaining notes are on the crystal's structure and ground state.", "The gap in r²SCAN is typically 20 to 30% too narrow, by our tests."], "values": {"refractive_index_at_long_wavelengths": 2.28, "electronic_permittivity": 5.22, "refractive_index_at_589_nm": 2.4, "refractive_index_at_589_nm_by_polarisation": {"along b": 2.3, "at 21° from c": 2.33, "at 43° from a": 2.57}, "birefringence_at_long_wavelengths": 0.248, "birefringence_at_589_nm": 0.274, "abbe_number": 14, "onset_of_direct_absorption_at_1_per_μm_eV": 3.39, "onset_above_band_gap_eV": 0.16, "onset_of_direct_absorption_at_10_per_μm_eV": 3.58, "direct_absorption_at_589_nm_per_μm": 0, "efficiency_of_an_ideal_solar_cell_0.5_μm_thick_by_direct_absorption_percent": 1.8}, "structure": {"cell": {"a": 8.548, "b": 6.624, "c": 7.639, "beta": 111.62}, "sites": [["Mo", "4a", 0, 0.0122, 0], ["Te", "4a", 0.021, 0.465, 0.3025], ["O", "4a", 0.0216, 0.2882, 0.1049], ["O", "4a", 0.2113, 0.036, 0.608], ["O", "4a", 0.2498, 0.4433, 0.4473], ["O", "4a", 0.4459, 0.2263, 0.941], ["O", "4a", 0.4844, 0.4226, 0.2736]], "relaxed_in": "r²SCAN", "starting_structure": "a calculated one from the Alexandria database"}, "ground_state": {"method": "r²SCAN", "program": "dft", "energy_above_hull_meV_per_atom": 47, "magnetic_order": "none"}, "notes_on_the_results": {"notes": ["Every transition is moved up by 0.85 eV, which makes the least direct gap 3.28 eV, as in HSE06. The band gap in HSE06 is 3.23 eV, and without phonons nothing is absorbed between the two.", "The transition across r²SCAN's least direct gap, at Γ, is weak: its Kane energy 2|p|²/m is 0.19 eV, as a mean over polarisations. The first transition at that point whose mean Kane energy is 1 eV or more lies 1.52 eV higher.", "Some polarisation reaches 1 per μm at 3.29 eV, and at 3.49 eV all of them do, a spread of 0.20 eV. The first polarisation lies at 46° from c and the last along b, 90° apart.", "Up to 10 eV, the mean ε₂, smoothed by 0.1 eV, has a peak of 8.1 at 5.4 eV."]}, "run_times": {"this_property": ["HSE06 single point with band energies (14 atoms, 48 k-points, bands at 6 k-points): 14 s on 16 vCPUs (AMD EPYC).", "r²SCAN single point with independent-particle optics (14 atoms, 75 k-points, 114 bands, k·p interpolation between the k-points): 99 s on 4 vCPUs (Intel Xeon).", "r²SCAN single point with independent-particle optics (14 atoms, 75 k-points, 1 k-point for the optics, 31 empty bands): 39 s on 4 vCPUs (Intel Xeon).", "Together these used 13 vCPU-minutes."]}}